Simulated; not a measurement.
{"formula": "LuCuO3", "space_group": "Pnma", "property": "lattice thermal conductivity", "of": {"temperature_K": 300}, "method": {"name": "the phonons' Boltzmann equation with three-phonon, four-phonon and isotope scattering, and wave-like tunnelling between branches, on forces from r²SCAN", "program": "The DFT code, phono3py 4.13 and FourPhonon 1.3, with our own scripts for the force constants", "known_error": "In our test of r²SCAN near 300 K on 44 crystals that are bonded in three dimensions, it lay typically 13% above single crystals' measured values and 50% above polycrystals', and one in ten was off by a factor of 2."}, "notes": ["The crystal is taken as perfectly ordered, and any mixing of its elements on one kind of site, as in a solid solution, would usually lower the conductivity, and greatly if their masses differ widely.", "The conductivity is a mean over directions, for the perfect lattice as it is at 0 K, whether or not that survives to this temperature.", "The force constants were fitted to the forces in 70 randomly displaced supercells, with Born charges found by perturbation theory with r²SCAN.", "The strongest bonds set the cubic forces' share, which says little of a loosely held atom.", "The carriers' medians are weighted by the heat that each mode carries, and that of the free path needn't be the product of the other two. These medians follow whichever modes still carry the heat, so more scattering can raise them.", "The carriers' speed along a direction is only its part that way, and the figures that name no direction are of the mean.", "Branches are counted from the lowest at each wavevector.", "The phonons' mesh has 441 wavevectors, and a listed mode's share of the heat is that of all its equivalent wavevectors together. The modes nearest Γ also stand for the longer waves that the mesh misses, so their shares, and those of the lowest frequencies, depend on the mesh.", "Tunnelling between branches is in the conductivity, and is left out of the shares of the heat and of the medians.", "The grains' walls are taken to scatter every phonon. The values by axis within one grain have the bulk crystal's tunnelling.", "Wavevectors q are in the reciprocal axes of the conventional cell."], "caution": "The crystal's structure or ground state is in some doubt; see the notes after the results.", "structure": {"cell": {"a": 6.124, "b": 6.878, "c": 5.133}, "sites": [["Lu", "4c", 0.1036, 0.25, 0.4763], ["Cu", "4a", 0, 0, 0], ["O", "4c", 0.4499, 0.25, 0.6274], ["O", "8d", 0.1544, 0.5522, 0.7026]], "relaxed_in": "r²SCAN", "starting_structure": "a calculated one from the Open Quantum Materials Database"}, "values": {"conductivity_W_per_m_K": 7.4, "conductivity_by_axis_W_per_m_K": {"a": 5.2, "b": 11, "c": 6.5}, "isotopically_pure_conductivity_W_per_m_K": 7.5, "conductivity_in_100_nm_grains_W_per_m_K": 5.0, "conductivity_by_axis_within_one_100_nm_grain_W_per_m_K": {"a": 3.3, "b": 7.5, "c": 4.2}, "frequency_below_which_heat_is_carried_in_100_nm_grains_cm-1": {"50%": 82, "90%": 343}, "percent_of_heat_by_the_lowest_three_branches_in_100_nm_grains": 51, "lattice_thermal_diffusivity_mm2_per_s": 2.5, "isochoric_heat_capacity_MJ_per_m3_K": 2.99, "heat_carriers": {"median_free_path_nm": 35, "median_speed_km_per_s": 2.6, "median_lifetime_ps": 13, "percent_of_heat_capacity_that_carries_half_the_heat": 1.0}, "heat_carriers_along_the_best_direction": {"median_speed_km_per_s": 2.3, "median_lifetime_ps": 9.7, "percent_of_heat_capacity_that_carries_half_the_heat": 1.0}, "heat_carriers_along_the_worst_direction": {"median_speed_km_per_s": 1.9, "median_lifetime_ps": 15, "percent_of_heat_capacity_that_carries_half_the_heat": 0.35}, "frequency_below_which_heat_is_carried_cm-1": {"50%": 63, "90%": 244}, "percent_of_heat_by_frequency_cm-1": {"0 to 50": 35, "50 to 100": 37, "100 to 150": 11, "150 to 200": 3, "200 to 250": 3, "250 to 300": 2, "300 to 350": 1, "350 to 400": 1, "400 to 450": 2, "over 450": 4}, "percent_of_heat_by_branch": {"1": 19, "2": 24, "3": 22, "4": 3, "5": 3, "6": 2, "7 to 60": 27}, "modes_that_carry_the_most_heat": [{"branch": 3, "at": "q = (0, 1/7, 0)", "equivalent_wavevectors": 2, "frequency_cm-1": 42, "speed_km_per_s": 5.8, "lifetime_ps": 46, "percent_of_heat": 3.3}, {"branch": 3, "at": "q = (0, 0, 1/9)", "equivalent_wavevectors": 2, "frequency_cm-1": 37, "speed_km_per_s": 5.0, "lifetime_ps": 51, "percent_of_heat": 2.8}, {"branch": 3, "at": "q = (1/7, 1/7, 0)", "equivalent_wavevectors": 4, "frequency_cm-1": 57, "speed_km_per_s": 5.3, "lifetime_ps": 26, "percent_of_heat": 2.8}, {"branch": 3, "at": "q = (1/7, 0, 0)", "equivalent_wavevectors": 2, "frequency_cm-1": 35, "speed_km_per_s": 4.5, "lifetime_ps": 49, "percent_of_heat": 2.5}, {"branch": 3, "at": "q = (1/7, 1/7, 1/9)", "equivalent_wavevectors": 8, "frequency_cm-1": 67, "speed_km_per_s": 4.9, "lifetime_ps": 14, "percent_of_heat": 2.4}, {"branch": 1, "at": "q = (1/7, 0, 1/9)", "equivalent_wavevectors": 4, "frequency_cm-1": 28, "speed_km_per_s": 2.6, "lifetime_ps": 87, "percent_of_heat": 2.3}, {"branch": 3, "at": "q = (0, 1/7, 1/9)", "equivalent_wavevectors": 4, "frequency_cm-1": 55, "speed_km_per_s": 5.3, "lifetime_ps": 22, "percent_of_heat": 2.3}, {"branch": 2, "at": "q = (0, 1/7, 1/9)", "equivalent_wavevectors": 4, "frequency_cm-1": 31, "speed_km_per_s": 3.0, "lifetime_ps": 61, "percent_of_heat": 2.0}], "heat_capacity_weighted_anharmonic_linewidth_percent_of_frequency": 1.5, "cubic_forces_at_classical_thermal_displacements_percent_of_harmonic": 16, "four_phonon_percent_of_heat_carrying_phonons_scattering": 5, "tunnelling_percent_of_conductivity": 4}, "ground_state": {"method": "r²SCAN", "program": "dft", "energy_above_hull_meV_per_atom": 47, "magnetic_order": "none"}, "notes_on_the_results": {"notes": ["The conductivity would be 5% higher without four-phonon scattering, and 1% lower in the relaxation-time approximation.", "Our own correction for the longest sound waves, which phono3py's mesh samples poorly, gives 13% of the conductivity.", "Tunnelling isn't calculated again for the mean values without four-phonon scattering, with one isotope of each element and in grains, but is held at 0.31 W/(m K).", "By the fitted force constants, the lowest optical mode at Γ is 78 cm⁻¹, moving the atoms mostly along b, with 78% of its kinetic energy on Lu and 19% on Cu; and the lowest mode of the waves that double the cell, at q = (1/2, 0, 0), is 61 cm⁻¹, moving the atoms mostly along c, with 67% of its kinetic energy on Lu, 22% on Cu and 11% on O.", "A separate calculation of its harmonic spectrum, by frozen waves, found no imaginary mode at its own wavevectors.", "The remaining notes are on the crystal's structure and ground state.", "Learned potentials relaxed some other structures of this formula and put them higher, and DFT didn't calculate them, so one may still be lower.", "In r²SCAN, a gap as narrow as this crystal's is often half the real one, or less."]}, "run_times": {"this_property": ["Drawing of randomly displaced supercells: 3 s on 4 vCPUs (AMD EPYC).", "r²SCAN single point, 74 runs: from 33 s (60 atoms, 24 k-points) to 3.6 min (100 atoms, 48 k-points) on 16 vCPUs (AMD EPYC), summing to 95 min.", "r²SCAN DFPT permittivity and Born charges with their ground state (20 atoms, 180 k-points, further k-points of its own for the field's response): 92 s on 16 vCPUs (AMD EPYC).", "phono3py and FourPhonon, phonon Boltzmann transport with three-phonon scattering and randomly sampled four-phonon processes, after a fit of force constants to given forces (20 atoms, 441 three-phonon q-points): 4.1 min on 16 vCPUs (Intel Xeon).", "Together these used 27 vCPU-hours."]}}